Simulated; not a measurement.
{"formula": "EuF3", "space_group": "Pnma", "property": "relaxed structure and ground state", "method": {"name": "r²SCAN0", "program": "dft", "in_general": "The crystal is relaxed with density functional theory in a plane-wave PAW code, using r²SCAN0, a hybrid of r²SCAN with a quarter of exact exchange, with spin. DFT starts from a learned potential's guess (PET-MAD or PET-OMat) where that lies near the starting structure, and from the starting structure too where the guess goes far. A few collinear magnetic orders are tried wherever a moment survives, and the relaxation keeps the starting symmetry unless such an order lowers it. All this is at 0 K, for perfectly ordered crystals, without zero-point energy, spin–orbit coupling, a Hubbard U or long-range dispersion forces. Here r²SCAN relaxes each crystal first and searches its magnetic orders. r²SCAN0 then relaxes it again on a coarser k-mesh, and its energy is corrected to the usual mesh by the change that r²SCAN shows between the two. In HSE06, where we tested it, that leaves an error of about 2 meV per atom in an insulator, and up to 20 in a metal. Where both functionals give a crystal no moments and a gap of over 0.15 eV, and r²SCAN shows that the coarser mesh displaces its structure, that is corrected in the same way."}, "notes": ["Eu's 4f electrons are in the valence. Functionals often place such levels poorly, and we haven't tested r²SCAN0 on them."], "caution": "Some of these results are doubtful; see the notes after them.", "structure": {"cell": {"a": 6.618, "b": 6.989, "c": 4.354}, "sites": [["Eu", "4c", 0.1331, 0.25, 0.0645], ["F", "4c", 0.4816, 0.25, 0.9257], ["F", "8d", 0.1647, 0.5656, 0.8947]], "relaxed_in": "r²SCAN0", "starting_structure": "a measured one from the Crystallography Open Database", "before_relaxation": {"space_group": "Pnma", "cell": {"a": 6.616, "b": 7.013, "c": 4.392}, "sites": [["Eu", "4c", 0.135, 0.25, 0.063], ["F", "4c", 0.478, 0.25, 0.924], ["F", "8d", 0.171, 0.565, 0.893]]}}, "values": {"volume_Å3_per_atom": 12.59, "density_g_per_cm3": 6.89, "formation_energy_eV_per_atom": -4.161, "band_gap_eV": 6.61, "least_direct_gap_eV": 6.61, "magnetic_order": "ferromagnetic", "net_spin_moment_μB_per_formula_unit": 6.0, "largest_atomic_spin_moment_μB": 5.91}, "measured": ["Measured at an unlisted temperature: a = 6.616 Å, b = 7.013 Å and c = 4.392 Å (Journal of Alloys and Compounds 347, 1, 2002; COD 1532444). The relaxed volume is 1.2% smaller. In the measured cell, the relaxed fractional coordinates put every atom within 0.05 Å of its measured place."], "notes_on_the_results": {"notes": ["Relaxed EuF₃: space group Pnma, 16 atoms in the primitive cell, 12.59 Å³ per atom, 6.89 g/cm³", "Neighbours: Eu has 9 F at 2.34 to 2.44 Å. F1 has 3 Eu (1 at 2.36, 1 at 2.38 and 1 at 2.44 Å). F2 has 3 Eu (1 at 2.34, 1 at 2.35 and 1 at 2.36 Å). The shortest Eu–Eu distance is 3.68 Å.", "Formation energy: −4.161 eV per atom, from distorted bcc Eu (space group Cmme, antiferromagnetic in the lowest state that our search found in r²SCAN0) and F₂ molecules.", "A moment of about 6 μB marks Eu as trivalent, or nearly so. The real trivalent ion has no moment in its ground state, since its orbital moment, which is left out here, cancels its spin. Functionals also tend to put its one empty majority-spin 4f level too low, which can make a gap far too narrow.", "Magnetism: undecided, since r²SCAN0 can't rank its best parallel and opposed orders. The results here are for the one that is ferromagnetic, with a net moment of 6.00 μB per formula unit (μ₀M = 1.389 T). The moments within atomic spheres, whose radii are about 0.4 of each atom's shortest bond and so grow with it, are Eu 5.91 μB. r²SCAN searched the magnetic orders from 13 collinear starts, and its best with opposed spins was then relaxed in r²SCAN0 too. In r²SCAN0 that lies 0.1 meV per Eu above parallel spins, which is too little to rank them. In r²SCAN itself, the best order with opposed spins lies 0.8 meV per Eu above parallel spins.", "This order strains the crystal by up to 0.2% and shifts atoms by up to 0.02 Å, which is averaged out in the structure above. Before that averaging, Eu has 9 F at 2.32 to 2.44 Å.", "r²SCAN had relaxed the crystal to 12.72 Å³ per atom.", "Band gap (r²SCAN0): 6.61 eV, direct, at Γ. Both edges belong to the majority spin. On this structure r²SCAN's gap is 0.76 eV, from the zone-boundary point k = (0, 0.5, 0.5) to Γ, and its least direct gap within one spin is 0.79 eV. Here k is in the reciprocal axes of the conventional cell."], "on_the_method": {"caveats": ["A moment of about 6 μB marks Eu as trivalent, or nearly so. The real trivalent ion has no moment in its ground state, since its orbital moment, which is left out here, cancels its spin. Functionals also tend to put its one empty majority-spin 4f level too low, which can make a gap far too narrow."]}}, "run_times": {"this_calculation": ["r²SCAN single point (16 atoms, 48 k-points, spin-polarised): 48 s on 4 vCPUs (AMD EPYC).", "r²SCAN relaxation, 2 runs (16 atoms, 90 k-points, spin-polarised, 7 steps): 45 to 88 s each on 16 vCPUs (AMD EPYC).", "r²SCAN single point, 20 runs (spin-polarised): from 6 s (32 atoms, 36 k-points, light settings) to 68 s (32 atoms, 90 k-points) on 16 vCPUs, summing to 7.2 min.", "r²SCAN single point, 8 runs (16 atoms, spin-polarised, light settings): from 12 s to 22 s (both of those: 60 k-points) on 4 vCPUs (AMD EPYC), summing to 2.2 min.", "r²SCAN relaxation, 4 runs (32 atoms, spin-polarised): from 30 s (48 k-points, 6 steps) to 78 s (90 k-points, 2 steps) on 16 vCPUs, summing to 3.7 min.", "r²SCAN0 single point, 2 runs (32 atoms, 3×3×3 k-mesh, spin-polarised): 76 s to 2.4 min each on 32 vCPUs (AMD EPYC).", "r²SCAN0 single point (16 atoms, 40 k-points, spin-polarised): 46 s on 16 vCPUs (AMD EPYC).", "PBEsol+U single point, 4 runs (32 atoms, 9 k-points, spin-polarised): 10 to 19 s each on 4 vCPUs (AMD EPYC), summing to 56 s.", "PBEsol+U search for the lowest filling of the orbitals, 2 runs (32 atoms, 9 k-points, spin-polarised, light settings): 3.4 min each on 4 vCPUs (AMD EPYC).", "r²SCAN0 single point, 2 runs (32 atoms, 3×3×3 k-mesh, spin-polarised): 11 to 15 min each on 32 vCPUs (AMD EPYC).", "r²SCAN0 relaxation, 2 runs (32 atoms, 3×3×3 k-mesh, spin-polarised, 5 steps): 2.7 to 3.8 min each on 32 vCPUs (AMD EPYC).", "r²SCAN single point with band energies, 2 runs (16 atoms, 180 k-points, spin-polarised): 12 s (bands at 20 k-points) and 19 s (bands at 198 k-points) on 16 vCPUs (AMD EPYC).", "r²SCAN0 single point with band energies (16 atoms, 40 k-points, bands at 1 k-point, spin-polarised): 48 s on 16 vCPUs (AMD EPYC).", "Together these used 24 vCPU-hours."]}}